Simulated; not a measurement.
{"guest": "Ni", "face": "γ-TiAl(110)", "about": "Ni in place of Al, from the face inwards. That bears on whether it gathers at the face of a growing film of TiAl, or is buried in it. The face was cut from the crystal with a = 2.81, c = 4.06 Å, with Al outermost. Its indices are those of the usual four-atom cell, whose a is √2 times that one. In r²SCAN+rVV10 a thinner clean slab has a lower magnetic state, which isn't used.", "method": "Plane-wave PAW DFT in VASP 6.6.1, with its usual datasets at 450 eV. rev-vdW-DF2 made the structures, from the proposals of the learned potential PET-MAD. RPBE, BEEF-vdW and r²SCAN+rVV10 are single points on those, with all lengths scaled to each one's own lattice. The face is an ideal one, in a small cell with no other defect, and energies are electronic unless they say otherwise. The slab is Al30Ti24, 11.2 Å thick with its lowest 18 atoms held, in a cell of 0.68 nm² by 24.7 Å. Its k-mesh is 3×3 for structures and 4×4 shifted for energies, which are extrapolated from a Gaussian smearing of 0.2 eV, and have a dipole correction. The slab's runs have no spin, and each state was tested for a magnet from one start in rev-vdW-DF2. Against rev-vdW-DF2's, lengths are +1.2% in RPBE, +0.4% in BEEF-vdW, +0.0% in r²SCAN+rVV10. The guest is counted from ferromagnetic solid Ni, and the atom that it replaces from solid Al, which needn't be in equilibrium with this compound.", "search": "One Al atom was replaced in each of 3 of its planes. At each site, PET-MAD relaxed 32 starts up to 1.5 Å off the site, and DFT the lowest one or two that stayed within 2.4 Å of it and left the other atoms on theirs. Any structure in which whole planes of the film had slid was set aside, even if lower, since these values are for the unfaulted film. The guest may be lower between the atoms, on top of the face, or where a neighbour has filled the site, none of which is sought here, and nor is any barrier.", "known_errors": ["Our check against measurements, mostly quoted ones, had only lone atoms in pure metals, with no halogen and only two on a lattice site. It added the interstitials' zero-point energies. For the deepest H's energy against the enthalpy of solution in the bulk, in 14 cases (H), rev-vdW-DF2 was off by a mean 0.11 eV (24% of their mean size), and by 21% in the changes between them, which met our mark. The first figure is 42% in RPBE, 52% in BEEF-vdW and 23% in r²SCAN+rVV10. For the face's state against the deepest, beside the enthalpy of segregation, in 15 cases (C, S, Si and H), rev-vdW-DF2 was off by a mean 0.29 eV (23% of their mean size), and by 56% in the changes between them, which missed our mark. The first figure is 25% in RPBE, 25% in BEEF-vdW and 30% in r²SCAN+rVV10. Those on a lattice site were off by 0.70 eV (50%) and 0.75 eV (79%), against measurements that we had marked beforehand as weak.", "In random samples, the differences between a case's states and tops moved by a mean 0.01 eV (1% of their mean size) and at most 0.10 eV, in 174 cases, with two more k-points each way in rev-vdW-DF2. Lone atoms' formation energies then moved by a mean 0.01 eV (1% of their mean size) and at most 0.14 eV, in 171 cases. The Bader charges' grid wasn't tested.", "Our DFT code, a second code with its own datasets, differed on the energies between states and tops by a mean 0.02 eV (1% of their mean size) and at most 0.14 eV, in 122 cases, and in r²SCAN+rVV10 by a mean 0.02 eV (1% of their mean size) and at most 0.15 eV, in 122 cases. It didn't repeat the formation energies.", "On lattice sites, a larger slab moved those differences in rev-vdW-DF2 by a mean 0.11 eV (13% of their mean size) and at most 0.53 eV, in 18 cases, and the formation energies by a mean 0.09 eV (5% of their mean size) and at most 0.59 eV, in 20 cases.", "Between the atoms, a larger slab moved those differences in rev-vdW-DF2 by a mean 0.08 eV (4% of their mean size) and at most 0.37 eV, in 9 cases, and the formation energies by a mean 0.05 eV (4% of their mean size) and at most 0.20 eV, in 9 cases.", "With three times the starts, on the same potential, 1 of 119 states and 1 of 15 tops were new or over 0.05 eV lower."], "sites": [{"site_under_the_outermost_atoms_Å": 0.0, "the_guest_lies": "in the site", "formation_energy_eV": {"rev-vdW-DF2": 0.35, "RPBE": 0.25, "BEEF-vdW": 0.25, "r²SCAN+rVV10": 0.57, "range": "0.32 eV, 90% of their mean size", "signs": "agree"}, "energy_over_that_at_5.5_Å_eV": {"rev-vdW-DF2": 0.0, "RPBE": -0.08, "BEEF-vdW": -0.11, "r²SCAN+rVV10": -0.01, "range": "0.11 eV, of values near zero", "signs": "too near zero to tell"}, "in_rev-vdW-DF2": {"move_off_the_site_Å": 0.33, "height_over_the_clean_face's_outermost_atoms_Å": -0.33, "nearest_neighbours_Å": {"Al": [2.43, 2.72, 2.72], "Ti": [2.63, 2.63, 2.64, 2.64]}, "bader_charge_e": -1.21, "largest_move_of_a_film_atom_Å": 0.11, "it_and_its_neighbours_Å": "Ni 0.00 0.00 -0.33; Al 0.00 0.00 -2.76; Ti -1.45 -1.97 -1.30; Ti 1.45 1.97 -1.30; Ti 2.36 -0.65 -1.31; Ti -2.36 0.65 -1.31; Al -0.89 2.56 0.00; Al 0.89 -2.56 0.00"}}, {"site_under_the_outermost_atoms_Å": 2.7, "the_guest_lies": "in the site", "formation_energy_eV": {"rev-vdW-DF2": 0.28, "RPBE": 0.25, "BEEF-vdW": 0.28, "r²SCAN+rVV10": 0.49, "range": "0.24 eV, 74% of their mean size", "signs": "agree"}, "energy_over_that_at_5.5_Å_eV": {"rev-vdW-DF2": -0.07, "RPBE": -0.08, "BEEF-vdW": -0.08, "r²SCAN+rVV10": -0.1, "range": "0.03 eV, of values near zero", "signs": "agree"}, "in_rev-vdW-DF2": {"move_off_the_site_Å": 0.09, "height_over_the_clean_face's_outermost_atoms_Å": -2.82, "nearest_neighbours_Å": {"Al": [2.65, 2.67, 2.71, 2.72], "Ti": [2.79, 2.79, 2.8, 2.8, 2.87, 2.87, 2.88, 2.88]}, "bader_charge_e": -1.38, "largest_move_of_a_film_atom_Å": 0.15, "it_and_its_neighbours_Å": "Ni 0.00 0.00 -2.82; Al 0.00 0.00 -5.47; Al 0.00 0.00 -0.16; Al -0.89 2.56 -2.76; Al 0.89 -2.57 -2.76; Ti 1.46 1.97 -4.15; Ti -1.46 -1.97 -4.15; Ti 2.37 -0.65 -4.16; Ti -2.38 0.65 -4.16; Ti 2.38 -0.64 -1.36; Ti -2.38 0.64 -1.35; Ti 1.48 1.98 -1.35; Ti -1.48 -1.98 -1.35"}}, {"site_under_the_outermost_atoms_Å": 5.5, "the_guest_lies": "in the site", "formation_energy_eV": {"rev-vdW-DF2": 0.35, "RPBE": 0.33, "BEEF-vdW": 0.36, "r²SCAN+rVV10": 0.59, "range": "0.26 eV, 64% of their mean size", "signs": "agree"}, "in_rev-vdW-DF2": {"move_off_the_site_Å": 0.02, "height_over_the_clean_face's_outermost_atoms_Å": -5.57, "nearest_neighbours_Å": {"Al": [2.7, 2.72, 2.72, 2.78], "Ti": [2.8, 2.8, 2.81, 2.81, 2.81, 2.81, 2.82, 2.82]}, "bader_charge_e": -1.34, "largest_move_of_a_film_atom_Å": 0.13, "it_and_its_neighbours_Å": "Ni 0.00 0.00 -5.57; Al 0.00 0.00 -2.87; Al -0.89 2.57 -5.56; Al 0.89 -2.57 -5.56; Al 0.00 0.00 -8.35; Ti 1.45 1.97 -6.94; Ti -1.45 -1.97 -6.94; Ti -2.36 0.65 -6.94; Ti -1.46 -1.97 -4.20; Ti 1.46 1.98 -4.20; Ti 2.37 -0.66 -6.94; Ti 2.37 -0.65 -4.20; Ti -2.38 0.65 -4.20"}}], "run_times": ["rev-vdW-DF2 single points on a crystal at several volumes in VASP, 3 runs (1 to 2 atoms): 267 to 364 s each on 16 vCPUs (AMD EPYC, Intel Xeon).", "RPBE single points on a crystal at several volumes in VASP, 3 runs (1 to 2 atoms): 19 to 44 s each on 16 vCPUs (AMD EPYC).", "BEEF-vdW single points on a crystal at several volumes in VASP, 3 runs (1 to 2 atoms): 256 to 380 s each on 16 vCPUs (AMD EPYC, Intel Xeon).", "r²SCAN+rVV10 single points on a crystal at several volumes in VASP, 3 runs (1 to 2 atoms): 100 to 143 s each on 16 vCPUs (AMD EPYC).", "a search with the learned potential PET-MAD, 4 runs (54 atoms): 37 to 51 s each on 16 vCPUs (AMD EPYC).", "rev-vdW-DF2 relaxation of a slab in VASP, with the learned potential PET-MAD choosing the steps, 5 runs (54 atoms): 562 to 722 s each on 16 vCPUs (AMD EPYC, Intel Xeon).", "rev-vdW-DF2 single point on a slab in VASP, with Bader's charges by critic2, 4 runs (54 atoms): 576 to 771 s each on 16 vCPUs (AMD EPYC, Intel Xeon).", "RPBE, BEEF-vdW and r²SCAN+rVV10 single points on a slab in VASP, 4 runs (54 atoms): 2,047 to 4,416 s each on 16 vCPUs (AMD EPYC, Intel Xeon).", "rev-vdW-DF2 test for spin in VASP, 4 runs (54 atoms): 1,101 to 2,187 s each on 16 vCPUs (AMD EPYC)."]}